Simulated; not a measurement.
{"formula": "Sc2HfP3", "space_group": "C2/m", "property": "surface energy and work function", "of": {"face": "(0 1 0)", "terminations": ["Sc2P2, with ScHfP2 at 1.87 Å beneath it as cut", "ScHfP2, with ScHfP2 at 1.86 Å beneath it as cut"]}, "method": {"name": "r²SCAN on a slab", "program": "dft", "known_error": "In our r²SCAN tests, work functions were 0.2 eV too low on average and up to 0.7 (37 faces of 16 crystals), and five elements' mean surface energies within 21% of measurement; compounds' are untested."}, "notes": ["The surface stress is rough: in our test on one face of a metal, it went from 0.8 to 1.9 N/m with the mesh and the thickness.", "The cut breaks 15.2 Sc–P (2.64 to 2.65 Å), 12.7 Sc–Hf (3.73 Å), 5.1 Hf–P (2.63 Å) and 2.5 Hf–Hf (3.73 Å) bonds per nm², for the two new faces together.", "The slab's two sides differ, so its energy and stress are their means, and any pair of numbers is in the order of the terminations.", "The slab is bare and stoichiometric. A learned potential (PET-OMat) chose its cut and starting positions, from which r²SCAN relaxed it, with its middle held. A reconstruction may have been missed, and no other thickness was tried.", "The values leave out spin–orbit coupling."], "values": {"mean_surface_energy_J_per_m2": 1.71, "work_function_eV": [3.78, 3.83], "mean_tensile_surface_stress_averaged_over_directions_N_per_m": 1.3, "outer_atoms_move_out_from_slab_middle_A": [{"P": 0.08, "Sc": -0.19}, {"P": 0.12, "Hf": -0.29, "Sc": -0.14}]}, "structure": {"cell": {"a": 6.461, "b": 11.191, "c": 6.472, "beta": 109.43}, "sites": [["Sc", "2a", 0, 0, 0], ["Sc", "2d", 0, 0.5, 0.5], ["Sc", "4g", 0, 0.3343, 0], ["Hf", "4h", 0, 0.1667, 0.5], ["P", "4i", 0.2472, 0, 0.7475], ["P", "8j", 0.2496, 0.1676, 0.2521]], "relaxed_in": "r²SCAN", "starting_structure": "a calculated one from the Alexandria database", "slab": {"atoms": 24, "thickness_A": 11.2, "surface_cell": {"a": 6.46, "b": 6.47, "gamma": 70.6}}}, "ground_state": {"method": "r²SCAN", "program": "dft", "energy_above_hull_meV_per_atom": 0, "magnetic_order": "none"}, "run_times": {"this_property": ["The learned potential PET-OMat, first guess at the structure, which DFT may not use (12 atoms): 8 s on 4 vCPUs (Intel Xeon).", "The learned potential PET-OMat, screening and relaxations of candidate slabs, 3 runs (at most 112 atoms): from 35 s (1 face) to 5.4 min (17 faces) on 16 vCPUs (AMD EPYC), summing to 6.6 min.", "r²SCAN relaxation in a fixed cell, 3 runs (cell with vacuum): from 74 s (48 atoms, 20 k-points, 4 steps) to 85 s (24 atoms, 36 k-points, 5 steps) on 16 vCPUs (Intel Xeon), summing to 4.0 min.", "r²SCAN single point, 6 runs: from 38 s (12 atoms, 1,000 k-points) to 77 s (48 atoms, 42 k-points, cell with vacuum) on 16 vCPUs (Intel Xeon), summing to 6.2 min.", "Together these used 4.5 vCPU-hours.", "These runs were for 3 cuts of its faces together."]}}